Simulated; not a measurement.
{"material": "amorphous Al₀.₈Si₀.₂O₁.₆ on monolayer WSe₂", "family": "amorphous insulators on monolayer channels", "design": {"channel": "WSe2", "host": "Al", "guest": "Si", "share": 0.2, "nitrogen": 0}, "what": "one cell of amorphous Al₀.₈Si₀.₂O₁.₆", "formula": "Al36O72Si9", "method": "Quenched from the melt with the learned potential PET-MAD, which also gave the vibrations, and relaxed with its cell in r²SCAN (our DFT code). The gap with vibrations is from one snapshot, so its difference from the gap at rest is noisy. A gap is at Γ. It passes over one filled level for every 20 anions, and up to as many empty ones that are spread over fewer than ten atoms. Our DFT code is version 0.2.0, and VASP is version 6.6.1, in our patched build r10. PET-MAD gives forces in two ways, as the gradient of its energy and by a quicker direct prediction, which needn't agree with it. This cell was quenched with the gradient, and the glasses in the method's own check against measurements with the direct forces. The optical permittivity is from r²SCAN in VASP.", "check_against_measurements": {"summary": "This method failed its check, against 20 barriers for holes by photoemission on MoS₂ and WS₂ of one or more layers. A change of insulator was 1.31 eV off (root mean square), where 0.5 was allowed and predicting no change gives 1.28. The values were 1.0 eV off, and the worst, one each of TiO₂ and ZnO, 2.5 eV. Three changes of channel on silica were 0.95 eV off, against 0.57. Six conduction edges by internal photoemission were from 0.4 eV too low to 1.4 eV too high. These figures are from before hydrogen was tethered to the anions in the melt. The channel's gap, which the barrier for electrons subtracts, is unchecked, as are the density, the permittivity and the bonds.", "properties": {}}, "caveats": ["By our own rule, a cell is partly crystallised if its cations' strongest Bragg peak is over half a perfect crystal's. Glassy ones have 0.15 to 0.4 of it, and some lie between.", "The hybrid's gaps of these glasses can miss those of real films by about 2 eV either way. Silica's is 9.9 eV against a measured 8.9 (Afanas'ev and Stesmans, 2000)."], "quench_ps": 14.1, "partly_crystallised": false, "density_g_cm3": 2.522, "optical_permittivity_zz": 2.4, "gap_ev": {"r2scan": 4.199, "hse06": 5.312, "dielectric_dependent_pbe0": 7.732, "dielectric_dependent_pbe0_with_vibrations": 7.494}, "cations": {"Al": {"anions_around": 4.222, "median_bond_angstrom": 1.793}, "Si": {"anions_around": 4.0, "median_bond_angstrom": 1.63}}, "largest_force_left_ev_angstrom": 0.024, "structure_from_learned_potential": {"lattice_angstrom": [[11.652, 0.0, 0.0], [0.0, 11.652, 0.0], [0.0, 0.0, 11.652]], "sites_fractional": [["O", 0.2136, 0.9147, 0.8487], ["O", 0.846, 0.3936, 0.4569], ["O", 0.3089, 0.3666, 0.554], ["O", 0.2361, 0.1343, 0.5121], ["Al", 0.1856, 0.8845, 0.3194], ["Al", 0.7785, 0.0575, 0.5062], ["Al", 0.2697, 0.7887, 0.7975], ["Al", 0.5433, 0.6224, 0.4925], ["O", 0.2152, 0.2859, 0.3288], ["O", 0.928, 0.43, 0.8482], ["O", 0.7696, 0.7579, 0.2447], ["Al", 0.7646, 0.8136, 0.1106], ["Si", 0.351, 0.4904, 0.6099], ["O", 0.4234, 0.7743, 0.8213], ["Al", 0.8336, 0.3605, 0.1782], ["Al", 0.5306, 0.1923, 0.4377], ["Al", 0.3978, 0.6816, 0.9407], ["O", 0.1284, 0.4767, 0.3575], ["O", 0.0429, 0.8705, 0.2676], ["Al", 0.7661, 0.7746, 0.3867], ["O", 0.6303, 0.75, 0.4548], ["Al", 0.5217, 0.8921, 0.8239], ["O", 0.0734, 0.0302, 0.4084], ["Al", 0.5227, 0.8515, 0.4888], ["O", 0.4156, 0.1573, 0.3475], ["O", 0.8364, 0.6458, 0.4472], ["Al", 0.5144, 0.5041, 0.7917], ["Si", 0.3651, 0.8001, 0.1534], ["O", 0.4309, 0.6891, 0.0922], ["O", 0.4638, 0.5435, 0.9389], ["O", 0.3079, 0.4994, 0.1113], ["O", 0.4799, 0.0904, 0.1462], ["O", 0.7469, 0.7026, 0.0022], ["Al", 0.8963, 0.2613, 0.4889], ["O", 0.2255, 0.7734, 0.6577], ["O", 0.4047, 0.4726, 0.3714], ["O", 0.2546, 0.6668, 0.8915], ["O", 0.779, 0.7415, 0.6398], ["O", 0.9158, 0.8218, 0.0581], ["Al", 0.0014, 0.9224, 0.1292], ["Al", 0.4242, 0.0155, 0.2795], ["Al", 0.0195, 0.4393, 0.0042], ["O", 0.7906, 0.9958, 0.6558], ["Si", 0.2267, 0.9546, 0.9801], ["O", 0.467, 0.8869, 0.1911], ["O", 0.4641, 0.9515, 0.4068], ["O", 0.506, 0.9436, 0.9577], ["O", 0.4537, 0.0108, 0.7475], ["Al", 0.9035, 0.6825, 0.9957], ["O", 0.1131, 0.9766, 0.0502], ["Al", 0.8377, 0.3115, 0.9052], ["Al", 0.7934, 0.1358, 0.7244], ["Si", 0.5336, 0.437, 0.3279], ["O", 0.9565, 0.2863, 0.2631], ["O", 0.5402, 0.4641, 0.1918], ["O", 0.3171, 0.2822, 0.0682], ["O", 0.4863, 0.53, 0.6063], ["O", 0.631, 0.0909, 0.4954], ["Al", 0.2663, 0.1497, 0.36], ["Al", 0.2083, 0.5337, 0.8357], ["O", 0.8978, 0.3531, 0.0393], ["Al", 0.2814, 0.7196, 0.5231], ["O", 0.8096, 0.1919, 0.5886], ["Al", 0.8629, 0.1619, 0.2452], ["O", 0.5815, 0.9107, 0.6171], ["O", 0.8782, 0.6554, 0.842], ["O", 0.6221, 0.53, 0.3987], ["O", 0.9196, 0.0296, 0.2027], ["Al", 0.5496, 0.0705, 0.635], ["O", 0.7537, 0.2356, 0.1846], ["O", 0.636, 0.1536, 0.7468], ["O", 0.3007, 0.8503, 0.0396], ["Al", 0.7169, 0.8682, 0.6753], ["Al", 0.7887, 0.5058, 0.3828], ["O", 0.087, 0.9925, 0.6227], ["O", 0.1121, 0.3798, 0.1254], ["Al", 0.0878, 0.3596, 0.2763], ["O", 0.8987, 0.5529, 0.6461], ["O", 0.3062, 0.0724, 0.9672], ["O", 0.461, 0.1819, 0.5761], ["O", 0.1734, 0.4266, 0.938], ["O", 0.2881, 0.1938, 0.7469], ["Al", 0.107, 0.8489, 0.5874], ["Al", 0.3199, 0.2219, 0.6085], ["Si", 0.0982, 0.0952, 0.5306], ["Al", 0.3695, 0.1062, 0.8291], ["Al", 0.2607, 0.43, 0.4042], ["Al", 0.5578, 0.9688, 0.09], ["O", 0.0319, 0.2149, 0.5382], ["O", 0.5778, 0.3171, 0.3764], ["O", 0.8708, 0.1869, 0.8349], ["Si", 0.9485, 0.5475, 0.7754], ["Al", 0.7206, 0.691, 0.8502], ["O", 0.4822, 0.1898, 0.911], ["O", 0.8068, 0.4902, 0.2381], ["Al", 0.4047, 0.1679, 0.0441], ["O", 0.1911, 0.823, 0.4586], ["O", 0.6656, 0.8337, 0.8131], ["O", 0.5214, 0.3578, 0.7682], ["O", 0.6977, 0.9423, 0.1071], ["O", 0.277, 0.7801, 0.2542], ["Al", 0.4516, 0.5301, 0.0958], ["Si", 0.2379, 0.393, 0.0637], ["O", 0.9934, 0.7559, 0.5786], ["O", 0.6875, 0.3113, 0.9095], ["O", 0.4301, 0.7307, 0.5087], ["Si", 0.8838, 0.6739, 0.5791], ["O", 0.3309, 0.5009, 0.7477], ["O", 0.0008, 0.5817, 0.0297], ["Al", 0.9471, 0.9733, 0.3454], ["Si", 0.5856, 0.2573, 0.836], ["O", 0.8274, 0.9139, 0.4292], ["O", 0.0836, 0.5685, 0.7678], ["O", 0.6317, 0.5921, 0.7911], ["O", 0.269, 0.5697, 0.5294], ["O", 0.2655, 0.015, 0.284], ["O", 0.8615, 0.1254, 0.3942]]}, "structure_after_r2scan": {"lattice_angstrom": [[11.609, -0.047, -0.001], [-0.047, 11.267, 0.008], [-0.001, 0.008, 11.961]], "sites_fractional": [["O", 0.2036, 0.9093, 0.8552], ["O", 0.8359, 0.3953, 0.4571], ["O", 0.3121, 0.3668, 0.5516], ["O", 0.2368, 0.1312, 0.5186], ["Al", 0.188, 0.862, 0.3139], ["Al", 0.7902, 0.057, 0.5174], ["Al", 0.2665, 0.7878, 0.7945], ["Al", 0.5391, 0.6282, 0.4724], ["O", 0.2026, 0.2794, 0.3289], ["O", 0.9297, 0.4267, 0.8523], ["O", 0.7857, 0.7641, 0.2476], ["Al", 0.7705, 0.8161, 0.1158], ["Si", 0.3559, 0.4959, 0.6039], ["O", 0.4185, 0.773, 0.8275], ["Al", 0.8297, 0.3659, 0.1754], ["Al", 0.5254, 0.1625, 0.4326], ["Al", 0.3864, 0.6819, 0.9478], ["O", 0.134, 0.4837, 0.3523], ["O", 0.0444, 0.8735, 0.2721], ["Al", 0.777, 0.7777, 0.3859], ["O", 0.634, 0.7561, 0.4396], ["Al", 0.5219, 0.8897, 0.8361], ["O", 0.0839, 0.0614, 0.398], ["Al", 0.5338, 0.8676, 0.4715], ["O", 0.3941, 0.1603, 0.3491], ["O", 0.8368, 0.6423, 0.448], ["Al", 0.5032, 0.5009, 0.806], ["Si", 0.365, 0.7924, 0.1531], ["O", 0.4378, 0.6854, 0.092], ["O", 0.4481, 0.5341, 0.9442], ["O", 0.3001, 0.5058, 0.1134], ["O", 0.4787, 0.0956, 0.1449], ["O", 0.7513, 0.7065, 0.004], ["Al", 0.8989, 0.2696, 0.4978], ["O", 0.2297, 0.7887, 0.6539], ["O", 0.4018, 0.4669, 0.367], ["O", 0.2482, 0.6628, 0.8863], ["O", 0.7685, 0.7306, 0.6333], ["O", 0.9198, 0.8299, 0.0603], ["Al", 0.0037, 0.9299, 0.1367], ["Al", 0.4205, 0.0254, 0.273], ["Al", 0.018, 0.4403, 0.0021], ["O", 0.789, 0.9872, 0.6619], ["Si", 0.2263, 0.9505, 0.9818], ["O", 0.4616, 0.8862, 0.1953], ["O", 0.5111, 0.9874, 0.3865], ["O", 0.5112, 0.9332, 0.9691], ["O", 0.4627, 0.0097, 0.7565], ["Al", 0.9075, 0.6907, 0.9905], ["O", 0.1202, 0.9795, 0.0599], ["Al", 0.8371, 0.308, 0.9107], ["Al", 0.8005, 0.1287, 0.732], ["Si", 0.5285, 0.4219, 0.3248], ["O", 0.9514, 0.2972, 0.2594], ["O", 0.5326, 0.4474, 0.1904], ["O", 0.3173, 0.2847, 0.0633], ["O", 0.4869, 0.5432, 0.5878], ["O", 0.646, 0.0991, 0.5122], ["Al", 0.2439, 0.1347, 0.3631], ["Al", 0.2094, 0.5256, 0.8283], ["O", 0.8934, 0.3562, 0.0405], ["Al", 0.2851, 0.7295, 0.5231], ["O", 0.8328, 0.1881, 0.603], ["Al", 0.8578, 0.1696, 0.2561], ["O", 0.5769, 0.908, 0.6087], ["O", 0.8774, 0.6575, 0.841], ["O", 0.6172, 0.5253, 0.3878], ["O", 0.9226, 0.0379, 0.2113], ["Al", 0.5586, 0.071, 0.6406], ["O", 0.7483, 0.2377, 0.1899], ["O", 0.6428, 0.1547, 0.7499], ["O", 0.3004, 0.8399, 0.0387], ["Al", 0.7069, 0.8589, 0.6727], ["Al", 0.7806, 0.5056, 0.3774], ["O", 0.0651, 0.9957, 0.6049], ["O", 0.1087, 0.3796, 0.122], ["Al", 0.086, 0.3658, 0.2721], ["O", 0.8929, 0.5424, 0.6511], ["O", 0.3107, 0.0686, 0.9637], ["O", 0.4593, 0.1643, 0.5719], ["O", 0.1726, 0.424, 0.9366], ["O", 0.2935, 0.1956, 0.7443], ["Al", 0.1009, 0.8476, 0.5836], ["Al", 0.3253, 0.2193, 0.6075], ["Si", 0.0965, 0.1093, 0.5287], ["Al", 0.3726, 0.1085, 0.8287], ["Al", 0.2595, 0.4201, 0.4004], ["Al", 0.5586, 0.9678, 0.0973], ["O", 0.0409, 0.2374, 0.5387], ["O", 0.5715, 0.2986, 0.374], ["O", 0.8696, 0.1766, 0.8474], ["Si", 0.9479, 0.5452, 0.7755], ["Al", 0.7177, 0.6888, 0.8582], ["O", 0.4849, 0.1911, 0.9111], ["O", 0.8027, 0.4975, 0.2369], ["Al", 0.407, 0.1698, 0.0399], ["O", 0.1845, 0.8225, 0.4566], ["O", 0.6625, 0.8314, 0.8109], ["O", 0.5216, 0.3556, 0.7652], ["O", 0.6991, 0.9461, 0.1164], ["O", 0.276, 0.7586, 0.2481], ["Al", 0.4472, 0.5218, 0.098], ["Si", 0.2339, 0.3956, 0.0616], ["O", 0.9902, 0.7471, 0.5858], ["O", 0.6873, 0.3165, 0.9109], ["O", 0.4284, 0.7496, 0.4802], ["Si", 0.8777, 0.6645, 0.58], ["O", 0.3395, 0.5025, 0.7421], ["O", 0.0054, 0.5884, 0.0238], ["Al", 0.9566, 0.9841, 0.3493], ["Si", 0.5892, 0.2582, 0.836], ["O", 0.8423, 0.9162, 0.4351], ["O", 0.084, 0.5632, 0.7626], ["O", 0.6234, 0.5881, 0.8073], ["O", 0.2674, 0.578, 0.5352], ["O", 0.2672, 0.9961, 0.2872], ["O", 0.8662, 0.1335, 0.4027]]}, "run_times": ["r²SCAN and HSE06 on the channel in our DFT code, 2 runs (3 to 12 atoms): 24 to 45 s each on 16 vCPUs (AMD EPYC, Intel Xeon).", "melt and quench of the film with PET-MAD, 16 runs (155 atoms): 1,679 to 3,395 s each on 4 vCPUs (AMD EPYC, Intel Xeon).", "relaxation of the sheet on the film with PET-MAD and D3, 16 runs (191 atoms): 512 to 1,064 s each on 4 vCPUs (AMD EPYC).", "r²SCAN+rVV10 relaxation of the stack in our DFT code, 16 runs (191 atoms): 76 to 175 s each on 16 vCPUs (AMD EPYC, Intel Xeon).", "melt, quench and vibrations of the glass with PET-MAD, on its energy's gradient, 6 runs (117 atoms): 5,749 to 5,872 s each on 4 vCPUs (AMD EPYC).", "r²SCAN relaxation of the glass in our DFT code, 6 runs (117 atoms): 71 to 146 s each on 16 vCPUs (AMD EPYC).", "levels of the glass in our DFT code, once with HSE06 and twice with dielectric-dependent PBE0, 6 runs (117 atoms): 137 to 496 s each on 16 vCPUs (AMD EPYC, Intel Xeon)."]}